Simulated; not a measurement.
{"formula": "Dy2O3", "space_group": "Ia-3", "property": "point defect", "of": {"defect": "H on O's site"}, "method": {"name": "HSE06 supercell at one k-point, with the atoms relaxed from where r²SCAN left them after a search in PBEsol, and corrected for its size, with r²SCAN's changes of energy in a larger supercell of 160 atoms", "program": "VASP 6.6.1, with our DFT code for the band gap and the permittivities, and pydefect 0.10.1 for the correction", "known_error": "This sort of defect wasn't checked systematically, but donors' levels deeper than 0.1 eV were 0.3 eV from measured ones on average, and anion vacancies' 0.5 eV; those tests had no larger supercell and no relaxation in the hybrid. This method failed a later check on impurities of many sorts, though it would have passed without the cases in Ge. It missed 11 of 52 measured levels, and we allowed at most a fifth. With each missed one put at a band edge, it was off by 17% of the gap on average, and a guess of mid-gap by 24%. That leaves out 54 more, which it hadn't settled or hadn't been run for. Of the 33 in hosts other than Ge it missed 2, and was off by 9%, against that guess's 24%."}, "notes": ["The remaining notes are on the crystal's structure and ground state.", "Dy is calculated as trivalent, with its 4f electrons held in the core, so their moment and levels are left out. Its PAW file is pslibrary's, regenerated with an added f projector that was set by agreement with VASP.", "The gap in r²SCAN is usually too narrow, but the 4f levels that are left out, above all Pr's and Tb's, can really lie inside a wide gap, and make the real one narrower still."], "caution": "Some of these results are doubtful; see the notes after them.", "values": {"host_band_gap_eV": 5.48, "stable_charges": [1, -1], "further_charges_may_be_stable": true, "transition_levels": [{"charges": "+1/-1", "above_valence_band_eV": 4.9, "below_conduction_band_eV": 0.59}]}, "structure": {"cell": {"a": 10.598}, "sites": [["Dy", "8a", 0, 0, 0], ["Dy", "24d", 0.2825, 0, 0.25], ["O", "48e", 0.0986, 0.141, 0.6295]], "relaxed_in": "r²SCAN", "starting_structure": "a calculated one from the Materials Project"}, "ground_state": {"method": "r²SCAN", "program": "our DFT code", "energy_above_hull_meV_per_atom": 0, "magnetic_order_without_4f_moments": "none"}, "notes_on_the_results": {"notes": ["Charges from +1 to −1 were calculated, in a supercell of 80 atoms whose images lie 10.6 Å apart. There, at one mean-value k-point, away from Γ, VASP relaxed 17 defect structures with PBEsol, and then, with r²SCAN, the best at each charge that the defect held. A relaxation stops, often at its first step in the second functional, once it is predicted to gain under 4 meV more in the first or 8 meV in the second, and that gain is counted. One that runs out of steps may have up to 50 meV left. The size correction (after Kumagai and Oba) uses a static permittivity of 12.8.", "VASP then relaxed the perfect cell and four of the defect's structures in HSE06, on the same lattice. The perfect cell's atoms moved by up to 0.01 Å, which gained 0.01 eV, and the defect's structures were given the same moves beforehand. The valence-band top is the perfect cell's highest level, moved by r²SCAN's step from its k-point to the true top, and the gap of 5.5 eV is HSE06's by our DFT code. The 4f electrons of Dy are held in the core, so any band edge, level or trapping that they would bring is left out.", "With r²SCAN, VASP also relaxed the states that are stable or nearly so in a larger supercell, of 160 atoms whose images lie 15.0 Å apart, and corrected them likewise. That changed their energies by 0.00 eV at +1, −0.01 eV at 0 and 0.00 eV at −1. HSE06 wasn't run in that cell, and its energies at those charges are given the same changes.", "As the Fermi level rises through the gap, the defect's charge goes from +1 to −1. (+1/−1) lies 4.90 eV above the valence-band top and 0.59 eV below the conduction-band bottom. It takes more than one electron at once, but there the charge 0 lies 0.03 eV higher, so near that a negative U isn't shown.", "Counting from the valence-band top, the study from r²SCAN's energies, in the same gap, has (+1/0) at 4.63 eV; (0/−1) unsettled at 5.10 eV. That study's energy at a charge of 0 isn't plain r²SCAN's, whose self-interaction tends to spread a carrier. The trapped electron's energy is taken from its orbital, as calculated in the same structure without that carrier. Not all of that study's levels are settled.", "At a charge of +1, it has 4 Dy at 2.36 to 2.44 Å and 4 O at 2.83 to 2.87 Å, where O had 4 Dy at 2.25 to 2.33 Å and 4 O at 2.92 Å. At a charge of −1, it has 4 Dy at 2.30 to 2.33 Å and 5 O at 2.51 to 2.64 Å, where O had 4 Dy at 2.25 to 2.33 Å (of which 2 Dy are now 4.12 to 4.37 Å away), and lies 2.4 Å off the site.", "The defect's own relaxation in HSE06 gained 0.00 eV at +1, 0.01 eV at 0 and 0.01 eV at −1. With self-interaction taken out, the study in r²SCAN traps an electron 0.85 eV from the conduction-band bottom, at a charge of 0. Methods can differ by half an eV or more on such a carrier, even on one structure.", "The following capture's numbers are only for information, and aren't settled, since one of its two states isn't counted as stable. At a charge of −1 the defect can capture a hole from the valence-band top, which frees 4.86 eV. The atoms then rearrange, by 3.4 amu^½ Å in mass-weighted distance, and give 0.95 eV to phonons, so the emission peaks at 3.92 eV. Of that relaxation, 0.34 eV is the correction for the cell's size, mostly for the ions' polarisation beyond it. The motion and its forces are only those within the cell. An atom moves by 1.5 Å or more, so that distance is too long if a like site lies nearer. By the forces that set off that motion, the phonons' mean energy is 56 meV, and so the Huang–Rhys factor is 17. That makes the band 0.54 eV wide at half its height in the cold, and 0.61 eV at 300 K. The two states' parabolas cross 4.0 eV up, which is the classical barrier to capture without light. Any error in HSE06's gap passes into these energies. This capture is at the level (0/−1), 4.86 eV above the valence-band top and 0.62 eV below the conduction-band bottom. That isn't among the levels above, since the state at a charge of 0 misses being stable by 0.03 eV where it comes nearest. In that state, with one unpaired electron and 74% of the atoms' spin on four Dy, it has 4 Dy at 2.27 to 2.45 Å, where O had 4 Dy at 2.25 to 2.33 Å.", "At a charge of −1 it has moved so far that it is really an interstitial beside a vacancy. Only the nearest neighbours are listed, so longer bonds may be left out.", "HSE06 often makes so wide a gap too narrow, by a few tenths of an eV or, in the widest, by over 2 eV, so levels may lie further from one edge or both than is given, and one just inside the true gap may be missed.", "The functionals HSE06 and DD-RSH-CAM agree that this defect can turn positive (a donor level) or negative (an acceptor level), and that it is stable at a charge of +1 and −1. A level counts here however deep it is, and needn't dope the crystal. Further charges may be stable in each. The defect has no settled list of charges in r²SCAN. The one level that can be compared is (+1/−1): HSE06 and DD-RSH-CAM put it 89% and 86% of the way up their gaps, and differ by 3% of the gap. Levels that aren't settled in r²SCAN are left out of this comparison, and the functionals may differ more on those. These results aren't independent: each hybrid starts from r²SCAN's structures and spins and tries no other charge, and r²SCAN takes HSE06's band edges.", "The remaining notes are on the crystal's structure and ground state.", "Only estimates put some other structures of this formula higher, so one may still be lower. They rest partly on a stored DFT result in VASP's r²SCAN+rVV10, shifted by a fit to the scale of our DFT code's r²SCAN, and partly on a structure that a learned potential relaxed, and DFT didn't."]}, "run_times": {"this_property": ["Our DFT code, r²SCAN single point (40 atoms, 3×3×3 k-mesh): 10 s on 4 vCPUs (AMD EPYC).", "Our DFT code, HSE06 single point with band energies (40 atoms, 2×2×2 k-mesh, bands at 2 k-points): 2.6 min on 16 vCPUs (AMD EPYC).", "Our DFT code, r²SCAN single point with band energies (40 atoms, 32 k-points, bands at 4 k-points): 18 s on 4 vCPUs (AMD EPYC).", "Our DFT code, r²SCAN DFPT Γ-point phonons, permittivity and Born charges with their ground state (40 atoms, 3×3×3 k-mesh): 9.3 min on 16 vCPUs (AMD EPYC).", "pydefect, finite-size charge corrections, 27 runs: 2 to 4 s each on 4 vCPUs, summing to 60 s.", "Its runs, timed or not, include those on the perfect crystal, and the semilocal search for the defect's structures."]}}